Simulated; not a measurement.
{"formula": "Zr2Ti3Ni2", "space_group": "C2/m", "property": "Bader charges", "method": {"name": "r²SCAN, with Bader's analysis of the density", "program": "our DFT code", "known_error": "In our tests on over 100 crystals, our DFT code's and VASP's mean charges of an element differed by 0.01 e in the median, and by about 0.3 e at most, in perchlorates, where our DFT code's match a calculation with all the electrons."}, "notes": ["Sites are numbered by element in the order of the structure's list, and are given only where an element's atoms differ by 0.05 e or more.", "A Bader charge is not an oxidation state: in a salt it's usually smaller, and in an alloy it also counts how the atoms share the space.", "Our own script averages the atoms' charges, and gives any maximum of the density on a bond between two like atoms of a non-metal or metalloid to those atoms.", "Electrons between the atoms, as in an electride, count as an atom's unless the density has a maximum there."], "values": {"mean_charges_e": {"Zr": 1.06, "Ti": 0.66, "Ni": -2.05}, "charges_of_unlike_sites_e": {"Ti1": 0.84, "Ti2": 0.56}, "mean_basin_volumes_Å3": {"Zr": 17.5, "Ti": 14.1, "Ni": 20.9}}, "structure": {"cell": {"a": 10.259, "b": 3.974, "c": 6.677, "beta": 119.03}, "sites": [["Zr", "4i", 0.3599, 0, 0.2075], ["Ti", "2a", 0, 0, 0], ["Ti", "4i", 0.1294, 0, 0.4613], ["Ni", "4i", 0.3619, 0, 0.7934]], "relaxed_in": "r²SCAN", "starting_structure": "a calculated one from the Alexandria database"}, "ground_state": {"method": "r²SCAN", "program": "our DFT code", "energy_above_hull_meV_per_atom": 55, "magnetic_order": "none"}, "run_times": {"this_property": ["Our DFT code, r²SCAN single point with Bader charges (7 atoms, 800 k-points): 22 s on 16 vCPUs (AMD EPYC)."]}}